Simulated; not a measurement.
{"formula": "PrP2", "space_group": "P2_1/c", "property": "phonon-limited electrical resistivity", "method": {"name": "An attempt at harmonic phonons and their coupling to the electrons by linear response in r²SCAN, without spin–orbit coupling, and then at the Boltzmann equation, whose result our own script scales to the converged plasma energy", "program": "our DFT code", "known_error": "In our tests, several metals that have been made had an imaginary phonon in PBEsol, and of the 48 that didn't, three had one in r²SCAN."}, "notes": ["Our DFT code relaxed the crystal again in r²SCAN, where its volume is the same. Linear response gave its harmonic phonons and their coupling to the electrons, on a mesh that stands for a supercell 13 Å wide. The electrons' smearing of 0.4 eV, with which the phonons were calculated, can hide a weak charge-density wave. For the sums over the Fermi surface, the phonons and their coupling were interpolated onto a much denser mesh.", "The 4f moments of Pr, which would scatter the carriers too, are left out.", "The remaining notes are on the crystal's structure and ground state.", "Pr is calculated as trivalent, with its 4f electrons held in the core, so their moment and levels are left out. Its PAW file is pslibrary's, regenerated with an added f projector that was set by agreement with VASP."], "caution": "Some of these results are doubtful; see the notes after them.", "structure": {"cell": {"a": 4.074, "b": 6.634, "c": 10.229, "beta": 105.35}, "sites": [["Pr", "4e", 0.0798, 0.1846, 0.3577], ["P", "4e", 0.3073, 0.6205, 0.4544], ["P", "4e", 0.4662, 0.1629, 0.6615]], "relaxed_in": "r²SCAN", "starting_structure": "a calculated one from the Materials Project"}, "values": {"resistivity_300K_microohm_cm": null}, "ground_state": {"method": "r²SCAN", "program": "our DFT code", "energy_above_hull_meV_per_atom": 17, "magnetic_order_without_4f_moments": "none"}, "notes_on_the_results": {"notes": ["No value is given. It is a semimetal or a poor metal, with a plasma energy of 0.6 eV in r²SCAN, whose few carriers depend too much on the functional and the mesh. There were 2 runs, in which the phonons' mesh, the k-points and the Fermi surface's mesh stood for supercells of the following widths. At 12, 36 and 96 Å, some phonons came out imaginary between the calculated wavevectors. At 13, 40 and 106 Å, the plasma energy was too low, and λ was 0.053.", "The run's numbers follow all the same. They may be far off.", "By the Boltzmann equation, phonons give a perfect crystal 169 μΩ cm at 300 K, as the inverse of its mean conductivity. Its principal values are 121 at 48° to a, 135 along b and 478 at 32° to c.", "Carriers, in r²SCAN: a plasma energy of 0.56 eV, 0.04 states per eV per atom at the Fermi level, and a root mean square speed of 0.26 × 10⁶ m/s. The plasma energy is a root mean square over directions. Its principal values are 0.315 at 34° to c, 0.631 along b and 0.665 at 49° to a.", "Scattering: λ = 0.05, and λ_tr = 0.05 with each collision counted by how much it turns the current. Half of λ_tr comes from phonons under 28.0 meV. The lifetime, by Drude's formula, is 92.6 fs.", "In μΩ cm, the resistivity is 1207 λ_tr over the square of the plasma energy in eV, times 0.91 for how fully 300 K excites the phonons, and times 0.88 for the rest: the current favours the states that scatter least, and the bands change within kT of the Fermi level. With only the temperature and the phonons' excitation changed, as in Ziman's formula, it rises by 0.395% per K at 300 K, and falls to 17.9 μΩ cm at 77 K, where that formula errs high. Half of the resistivity at 77 K comes from phonons under 19.6 meV.", "The mean free path, weighted by the current, is 28.7 nm. A square wire 8 nm wide along b, the best of three directions at right angles, would have 495 μΩ cm, if its walls scatter every electron diffusely. Wires in other directions may differ: in our two tests on cubic metals, they gave up to 7% more in NiAl, and about twice as much in ReO₃.", "By Drude's formula, the resistivity is scaled from the plasma energy on the Fermi surface's mesh to the converged one. The mean free path isn't scaled, and its change with the mesh isn't given. With an eighth of the points on the mesh for the Fermi surface, the resistivity comes out 11% lower, and changes by up to 18% along single directions, and the wire's differs by 19%. That is usually mostly the coarser mesh's own error, and no error bar. The full mesh's density of states is within 3% of the converged one. These numbers are from the run at 13, 40 and 106 Å. At q = (0, 0, 0.5), q = (0, 0.5, 0), q = (0.5, 0, 0) and q = (0.5, 0.5, −0.5) in the reciprocal axes of the cell that is given, where a distortion would double the primitive cell, the phonons are merely interpolated, so an instability there could be missed.", "The remaining notes are on the crystal's structure and ground state.", "Learned potentials relaxed some other structures of this formula and put them higher, and DFT didn't calculate them, so one may still be lower.", "The ground state's bands, in r²SCAN, touch or overlap only slightly, and that functional can close a real gap."]}, "run_times": {"this_property": ["Our DFT code, r²SCAN single point (12 atoms, 36 k-points): 7 s on 4 vCPUs (Intel Xeon).", "Our DFT code, r²SCAN single point (12 atoms, 320 k-points): 15 s on 16 vCPUs (Intel Xeon).", "Our DFT code, r²SCAN relaxation (12 atoms, 144 k-points, 2 steps): 8 s on 16 vCPUs (Intel Xeon).", "Our DFT code, r²SCAN DFPT electron–phonon coupling with its ground state, Boltzmann resistivity and Eliashberg equations, completed despite an imaginary phonon (12 atoms, 162 k-points, 6-point q-mesh, 3,072-point fine k- and q-mesh): 13 h on 60 vCPUs (Intel Xeon).", "Our DFT code, r²SCAN DFPT electron–phonon coupling with its ground state, Boltzmann resistivity and Eliashberg equations (12 atoms, 216 k-points, 8-point q-mesh, 4,096-point fine k- and q-mesh): 2.1 h on 60 vCPUs (Intel Xeon).", "Together these used 876 vCPU-hours."]}}